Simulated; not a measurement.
{"formula": "FeCoAs4", "space_group": "P2/m", "property": "plasma frequency and Fermi velocity", "method": {"name": "r²SCAN", "program": "The DFT code and BoltzTraP2 26.3.1", "known_error": "In our tests on 28 metals, its plasma frequencies missed the measured ones by 13% in the median and were mostly too high, most of all in the magnets Fe and FeSn, at 1.7 and 2.6 times the measured."}, "notes": ["BoltzTraP2 interpolated the bands from 584 irreducible k-points. The sums over the Fermi surface are at 300 K, without spin–orbit coupling. The plasma frequency is Drude's, unscreened. All electrons are taken to have one mean free path λ, which isn't calculated. Correlations that make electrons heavier are left out.", "These are the figures of the magnetic order that is given, and can change much with that order.", "The remaining notes are on the crystal's structure and ground state.", "r²SCAN puts the magnetic metals Cr, Fe and Co too low in energy beside many of their compounds, so one that has been made can seem unstable, most of all where that element is among its competing phases.", "r²SCAN can give a metal moments that are too large, or that the real one lacks, and can choose the wrong order."], "caution": "The crystal's structure or ground state is in some doubt; see the notes after the results.", "values": {"plasma_frequency_eV": 2.21, "rms_fermi_velocity_1e5_m_per_s": 4.92, "resistivity_times_mean_free_path_1e-16_ohm_m2": 51.0, "lowest_plasma_frequency_eV": 1.17, "highest_plasma_frequency_eV": 3.35, "resistivity_times_mean_free_path_along_best_axis_1e-16_ohm_m2": 22.7, "resistivity_times_mean_free_path_along_worst_axis_1e-16_ohm_m2": 189, "spin_polarisation_of_current_percent": 11}, "structure": {"cell": {"a": 5.185, "b": 2.983, "c": 5.94, "beta": 90.1}, "sites": [["Fe", "1a", 0, 0, 0], ["Co", "1h", 0.5, 0.5, 0.5], ["As", "2m", 0.1797, 0, 0.3618], ["As", "2n", 0.3167, 0.5, 0.867]], "relaxed_in": "r²SCAN", "starting_structure": "a calculated one from the Materials Project"}, "ground_state": {"method": "r²SCAN", "program": "dft", "energy_above_hull_meV_per_atom": 18, "magnetic_order": "ferrimagnetic", "kind_of_order_is_decided_in_this_method": false}, "notes_on_the_results": {"notes": ["The plasma frequency is 3.35 eV along b, 1.43 at 22° from the normal to the bc plane and 1.17 at 19° from [10−1], with a root mean square of 2.21.", "The resistivity times λ is 22.7 × 10⁻¹⁶ Ω m² along b, 106 at 7° from the normal to the bc plane and 189 at 7° from c, with a harmonic mean of 51.0.", "The mean plasma frequency is 1.65 eV for the spin of the positive moments and 1.47 eV for the spin of the negative moments, which add in squares. In these sums the two spins have 0.05 and 0.07 states per eV and atom, with root-mean-square velocities of 5.69 and 4.29 × 10⁵ m/s. With one relaxation time, the current's spin polarisation is 11%, in favour of the spin of the positive moments.", "The remaining notes are on the crystal's structure and ground state.", "The magnetic order is undecided, since the lowest states are too close to rank with confidence."]}, "run_times": {"this_property": ["r²SCAN single point with band energies, 3 runs (6 atoms, 924 k-points, spin-polarised): from 21 s (bands at 222 k-points) to 24 s (bands at 320 k-points) on 16 vCPUs (AMD EPYC), summing to 66 s.", "BoltzTraP2, band interpolation and Boltzmann transport, 2 runs (6 atoms, 7 bands): 4 s (222 irreducible k-points) and 5 s (584 irreducible k-points) on 4 vCPUs (AMD EPYC).", "Together these used 18 vCPU-minutes."]}}